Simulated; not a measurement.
{"formula": "C16H13BrO2S", "space_group": "P-1", "property": "Bader charges", "method": {"name": "r²SCAN+rVV10, with Bader's analysis of the density", "program": "our DFT code", "known_error": "In our tests on over 100 crystals, our DFT code's and VASP's mean charges of an element differed by 0.01 e in the median, and by about 0.3 e at most, in perchlorates, where our DFT code's match a calculation with all the electrons."}, "notes": ["Sites are numbered by element in the order of the structure's list, and are given only where an element's atoms differ by 0.05 e or more.", "A Bader charge is not an oxidation state: in a salt it's usually smaller, and in an alloy it also counts how the atoms share the space.", "Our own script averages the atoms' charges, and gives any maximum of the density on a bond between two like atoms of a non-metal or metalloid to those atoms.", "The remaining notes are on the crystal's structure and ground state.", "In a crystal of molecules, the gap in r²SCAN+rVV10 was typically 35 to 45% narrower than by G₀W₀ in our tests."], "structure": {"cell": {"a": 7.697, "b": 8.165, "c": 12.027, "alpha": 76.94, "beta": 71.29, "gamma": 69.52}, "sites": [["C", "2i", 0.0753, 0.3879, 0.3354], ["C", "2i", 0.0883, 0.4031, 0.2158], ["C", "2i", 0.1391, 0.0246, 0.734], ["C", "2i", 0.1477, 0.22, 0.389], ["C", "2i", 0.1626, 0.9662, 0.847], ["C", "2i", 0.1722, 0.257, 0.1523], ["C", "2i", 0.1809, 0.2818, 0.0233], ["C", "2i", 0.23, 0.0704, 0.3302], ["C", "2i", 0.2352, -0.0032, 0.5225], ["C", "2i", 0.2436, 0.0897, 0.2096], ["C", "2i", 0.2566, 0.927, 0.6406], ["C", "2i", 0.2836, 0.9264, 0.4191], ["C", "2i", 0.3001, 0.8075, 0.8681], ["C", "2i", 0.3892, 0.3155, 0.6754], ["C", "2i", 0.3956, 0.7682, 0.6641], ["C", "2i", 0.4166, 0.7062, 0.778], ["H", "2i", 0.0176, 0.5016, 0.3827], ["H", "2i", 0.0271, 0.1453, 0.7181], ["H", "2i", 0.0352, 0.5326, 0.1692], ["H", "2i", 0.0395, 0.3005, 0.0117], ["H", "2i", 0.0729, 0.0442, 0.9177], ["H", "2i", 0.2254, 0.3978, 0.9762], ["H", "2i", 0.2821, 0.167, 0.9814], ["H", "2i", 0.3061, 0.9766, 0.1615], ["H", "2i", 0.3195, 0.4498, 0.6971], ["H", "2i", 0.3206, 0.2883, 0.618], ["H", "2i", 0.3866, 0.2201, 0.7552], ["H", "2i", 0.4932, 0.6934, 0.5927], ["H", "2i", 0.4736, 0.4159, 0.2062], ["O", "2i", 0.1533, 0.1762, 0.5048], ["O", "2i", 0.2764, 0.6794, 0.3139], ["S", "2i", 0.3641, 0.7001, 0.4026], ["Br", "2i", 0.3257, 0.7311, 0.025]], "relaxed_in": "r²SCAN+rVV10", "starting_structure": "a measured one from the Crystallography Open Database"}, "values": {"mean_charges_e": {"C": 0.02, "H": 0.06, "O": -1.24, "S": 1.38, "Br": -0.07}, "charges_of_unlike_sites_e": {"C1": 0.02, "C2": -0.03, "C3": -0.02, "C4": 0.42, "C5": 0.01, "C6": 0.01, "C7": -0.01, "C8": 0.0, "C9": 0.45, "C10": -0.01, "C11": 0.02, "C12": -0.18, "C13": -0.13, "C14": -0.2, "C15": -0.03, "C16": 0.02, "H1": 0.09, "H2": 0.12, "H3": 0.04, "H4": 0.02, "H5": 0.07, "H6": 0.03, "H7": 0.01, "H8": 0.07, "H9": 0.08, "H10": 0.07, "H11": 0.07, "H12": 0.05, "H13": 0.11, "O1": -1.15, "O2": -1.33}, "mean_basin_volumes_Å3": {"C": 10.3, "H": 6.5, "O": 16.0, "S": 16.2, "Br": 33.8}}, "ground_state": {"method": "r²SCAN+rVV10", "program": "our DFT code", "energy_above_hull_meV_per_atom": 221, "magnetic_order": "none"}, "notes_on_the_results": {"notes": ["The remaining notes are on the crystal's structure and ground state.", "Its volume ends 5% smaller than in the measured structure from which it began. The calculation leaves out thermal and zero-point expansion."]}, "run_times": {"this_property": ["Our DFT code, r²SCAN+rVV10 single point with Bader charges (66 atoms, 60 k-points): 40 s on 16 vCPUs (AMD EPYC)."]}}